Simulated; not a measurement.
{"conductor": "Nb3Al (A15)", "space_group": "Pm-3n (223)", "shape": "a free-standing wire along [111]", "atoms_in_the_bare_cut's_repeat": "Al2Nb6", "nominal_diameter_nm_at_r²SCAN's_lattice": 0.45, "series": ["The wires of Nb3Al (A15) along [111]"], "about": "The ballistic conductance counts the channels that are open along the current, with the atoms at rest. It's the most that this perfect periodic structure could pass, with ideal contacts, and isn't a resistivity: a real line conducts far less once it's longer than a mean free path, and roughness can scatter its surface's states most.", "method": "Plane-wave PAW DFT in VASP, in r²SCAN, PBEsol and RPBE, at 450 eV, with the datasets Al and Nb_pv, about 11 Å of vacuum and no dipole correction. The structure is r²SCAN's, and in PBEsol and RPBE it's scaled evenly to that method's own bulk volume, without being relaxed again. The self-consistent run, which gives the work function, has a Gaussian smearing of 0.06 eV, and k-points that span 60 Å or more. In its fixed potential we took the bands and their slopes at 28 k-points in r²SCAN, on a mesh that is 4 times as fine near the Fermi level. Our own script then continued each level linearly across its cell of that mesh, found the chemical potential at 300 K, and averaged the number of open channels over the electrons' energies. The bulk's values are calculated likewise, along the same direction. The nominal diameter and cross-section are those of a cylinder that holds the conductor's atoms at the bulk's mean volume for an atom. The excess energy is at 0 K, over as much of the bulk crystal as its atoms make. 1 fΩ m² is 10⁻¹⁵ Ω m², and one quantum is 77.5 µS.", "structure_found_by": "Of the round cuts of about this diameter through the crystal, we took the one that breaks the fewest bonds for its girth and keeps near the formula, by a count of bonds and not by DFT. It keeps r²SCAN's bulk lattice along its axis, in the shortest repeat. PBEsol relaxed all its atoms, both as cut and from a shaken start with no symmetry. The shaken one ended no lower, to within 5 meV, so r²SCAN then relaxed the other. Longer repeats and other packings weren't searched, so it needn't be the lowest form, and a real wire might reconstruct or break up. r²SCAN's relaxation has 0.1 eV of smearing, and k-points that span 80 Å or more. With those it also tried a start with parallel moments and one with mixed signs. The cell is 0.014 eV lower with moments, so it was relaxed again with them. r²SCAN's final run at that structure had a largest moment of 1.02 μB and a conductance along [111] of 0.0338 per fΩ m². Another start ended in a different state, 28.3 meV higher, with a largest moment of 1.11 μB. We then relaxed the wire once more from that start, with k-points that span 150 Å and the final run's smearing, and with each stage taking the last one's density. On those k-points it ended 10 meV below the earlier structure, which wasn't relaxed again, and on the final run's it lay 10 meV below the first state. The results are all at this last structure, where the other methods start from its moments, and take a start from larger ones only if it ends over 3 meV lower. Another magnetic order may be lower still.", "tests": "Our sums gave free electrons' exact conductance within 1% in one, two and three dimensions, but they can miscount at a node or a small gap, usually upwards, unless the mesh there is very fine. Several metals' bulk conductances are within about 1% of those that a second code, our DFT code, gave by another method, and CoSi's and CuAl2's within 3%. A finer mesh moved most tested bulks' by at most about 1%. In six wires, of Cu, Ru, Mo, NiAl, CoSi and NbAs, a cutoff of 600 eV, 5 Å more vacuum or denser k-points in the self-consistent run moved r²SCAN's conductance by at most 1.3%, its excess energy by 0.2% and its work function by 0.09 eV (2%). Two other settings matter more. ", "lab_check": "The conductance hasn't been checked against measurements. The work functions missed our check, on 24 clean faces of ten elements, in films of 1.5 nm or more, against Derry, Kern and Worth's recommended values (as arXiv:1902.07811 quotes them). On average r²SCAN's were 0.28 eV (5.9%) off, PBEsol's 0.20 eV (4.2%) and RPBE's 0.41 eV (8.7%), mostly too low, where our mark was 5%. Their changes between faces were 38 to 43% off, against a mark of 35%, though about 89% had the right sign.", "doubts": ["Some of these results are doubtful; see the notes after them."], "results": {"r²SCAN": {"ballistic_conductance_along": {"[111]": {"in_quanta_of_2e2_over_h": 0.02, "per_area_of_the_cross_section_per_fOhm_m2": 0.0099, "the_bulk's_per_fOhm_m2": 1.02, "over_the_bulk's": 0.0097, "quanta_with_the_chemical_potential_shifted_by_eV": {"-0.2": 0.67, "-0.1": 0.248, "+0.1": 0.251, "+0.2": 0.531}, "conductivity_over_the_bulk's_if_all_states_had_one_lifetime": 0.0046}}, "gap_eV": 0.2, "density_of_states_at_the_chemical_potential_per_eV_and_atom_of_the_conductor": 0.034, "the_bulk's_density_of_states": 1.75, "work_function_eV": 3.52, "excess_energy_eV_per_atom": 2.32, "excess_energy_per_nominal_surface_J_m2": 2.35, "moments_in_the_atoms'_spheres_muB": {"least": -0.55, "most": 1.45, "sum": 1.53}}, "PBEsol": {"lengths_scaled_by": 0.9917, "ballistic_conductance_along": {"[111]": {"in_quanta_of_2e2_over_h": 1.0, "per_area_of_the_cross_section_per_fOhm_m2": 0.504, "the_bulk's_per_fOhm_m2": 1.0, "over_the_bulk's": 0.502, "quanta_with_the_chemical_potential_shifted_by_eV": {"-0.2": 1.05, "-0.1": 1.09, "+0.1": 0.946, "+0.2": 0.426}, "percent_in_the_up_spin": 50, "conductivity_over_the_bulk's_if_all_states_had_one_lifetime": 0.518}}, "density_of_states_at_the_chemical_potential_per_eV_and_atom_of_the_conductor": 0.548, "the_bulk's_density_of_states": 1.7, "work_function_eV": 3.63, "excess_energy_eV_per_atom": 2.418, "excess_energy_per_nominal_surface_J_m2": 2.49, "moments_in_the_atoms'_spheres_muB": {"least": -0.17, "most": 0.63, "sum": 0.65}}, "RPBE": {"lengths_scaled_by": 1.0073, "ballistic_conductance_along": {"[111]": {"in_quanta_of_2e2_over_h": 0.997, "per_area_of_the_cross_section_per_fOhm_m2": 0.487, "the_bulk's_per_fOhm_m2": 1.01, "over_the_bulk's": 0.484, "quanta_with_the_chemical_potential_shifted_by_eV": {"-0.2": 1.04, "-0.1": 0.966, "+0.1": 0.919, "+0.2": 0.401}, "percent_in_the_up_spin": 50, "conductivity_over_the_bulk's_if_all_states_had_one_lifetime": 0.53}}, "density_of_states_at_the_chemical_potential_per_eV_and_atom_of_the_conductor": 0.556, "the_bulk's_density_of_states": 1.91, "work_function_eV": 3.46, "excess_energy_eV_per_atom": 2.029, "excess_energy_per_nominal_surface_J_m2": 2.03, "moments_in_the_atoms'_spheres_muB": {"least": -0.32, "most": 0.91, "sum": 0.78}}, "PBEsol+SOC": {"no_result": "It's magnetic in PBEsol, and we added spin–orbit coupling only where there are no moments."}}, "agreement_on_the_conductance_per_area": {"[111]": {"range_across_methods_as_percent_of_their_mean": 148, "it_is": "below the bulk's in every method"}}, "inside_the_wire": {"about": "In r²SCAN.", "a_bond_joins_atoms_of_the_ideal_cut_within_A": 3.49, "percent_of_the_bulk's_bonds_lost": 63, "mean_change_in_a_bond's_length_percent": -3.7, "widest_distance_across_between_nuclei_A": 3.5, "percent_of_atoms_that_lost_a_bond": 100}, "structure_in_r²SCAN": {"repeat_A": [[9.0151, 0.0, 0.0]], "currents'_directions": {"[111]": [1.0, 0.0, 0.0]}, "atoms_A": [["Al", -0.255, 2.882, 6.415], ["Al", 4.154, 4.665, 4.868], ["Nb", 6.465, 4.495, 6.325], ["Nb", 2.518, 2.613, 5.439], ["Nb", 1.573, 4.817, 6.071], ["Nb", 2.166, 2.857, 7.885], ["Nb", 3.834, 4.701, 7.5], ["Nb", 5.087, 2.57, 6.765]], "their_moments_muB": [-0.02, 0.0, 1.45, 0.04, 0.23, 0.23, 0.15, -0.55]}, "notes_on_the_results": {"doubts": ["An atom moved by 1.8 Å from the ideal cut, so this has partly rebuilt itself, and may no longer have the named faces or the crystal's packing.", "It has moments in r²SCAN, unlike the bulk in these runs. r²SCAN tends to overestimate a metal's moments, so they may be too large or spurious.", "The methods differ by over half on the largest moment, which is part of their spread.", "In r²SCAN two starts ended in different states of the spins, and this is the lowest that we found.", "In r²SCAN it has a gap, so only thermal carriers conduct, and their number is very unsure, as these functionals usually underestimate gaps. The work function is then counted from within that gap."]}, "run_times": ["r²SCAN relaxation of a bulk crystal, in VASP, 2 runs (8 atoms): 41 to 96 s each on 16 vCPUs (AMD EPYC).", "r²SCAN bands of a bulk crystal, in VASP (8 atoms): 322 s on 32 vCPUs (AMD EPYC).", "PBEsol relaxation of a bulk crystal, in VASP, 2 runs (8 atoms): 20 to 52 s each on 16 vCPUs (AMD EPYC).", "PBEsol bands of a bulk crystal, in VASP (8 atoms): 122 s on 32 vCPUs (Intel Xeon).", "RPBE relaxation of a bulk crystal, in VASP, 2 runs (8 atoms): 23 to 53 s each on 16 vCPUs (AMD EPYC).", "RPBE bands of a bulk crystal, in VASP (8 atoms): 113 s on 32 vCPUs (AMD EPYC).", "PBEsol bands with spin–orbit coupling of a bulk crystal, in VASP (8 atoms): 656 s on 32 vCPUs (AMD EPYC).", "PBEsol relaxation of a wire, in VASP, which ended unfinished, 6 runs (8 atoms): 236 to 458 s each on 32 vCPUs (AMD EPYC, Intel Xeon).", "PBEsol relaxation of a wire, in VASP, 2 runs (8 atoms): 100 to 267 s each on 32 vCPUs (AMD EPYC).", "r²SCAN relaxation of a wire, in VASP, 2 runs (8 atoms): 310 to 399 s each on 32 vCPUs (AMD EPYC).", "r²SCAN single point of a wire, in VASP, 7 runs (8 atoms): 292 to 581 s each on 32 vCPUs (AMD EPYC, Intel Xeon).", "r²SCAN relaxation of a wire, in VASP, which ended unfinished, 6 runs (8 atoms): 540 to 1,872 s each on 32 vCPUs (AMD EPYC, Intel Xeon).", "r²SCAN bands of a wire, in VASP (8 atoms): 1,209 s on 32 vCPUs (AMD EPYC).", "r²SCAN single point of a bulk crystal, in VASP (8 atoms): 166 s on 16 vCPUs (Intel Xeon).", "PBEsol bands of a wire, in VASP, 2 runs (8 atoms): 503 to 552 s each on 32 vCPUs (AMD EPYC, Intel Xeon).", "PBEsol single point of a wire, in VASP, 2 runs (8 atoms): 55 to 102 s each on 32 vCPUs (AMD EPYC).", "PBEsol single point of a bulk crystal, in VASP (8 atoms): 111 s on 16 vCPUs (Intel Xeon).", "RPBE bands of a wire, in VASP, 2 runs (8 atoms): 355 to 369 s each on 32 vCPUs (AMD EPYC, Intel Xeon).", "RPBE single point of a wire, in VASP, 2 runs (8 atoms): 82 to 119 s each on 32 vCPUs (AMD EPYC).", "RPBE single point of a bulk crystal, in VASP (8 atoms): 125 s on 16 vCPUs (AMD EPYC).", "r²SCAN relaxation and then bands of a wire, in VASP (8 atoms): 4,606 s on 32 vCPUs (AMD EPYC)."]}